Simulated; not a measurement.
{"reaction": "Li(dmap) → Li + dmap", "what": "Loss of dmap from (1-dimethylamino-2-propoxo)lithium as a radical, in the gas", "ligands": {"dmap": "1-dimethylamino-2-propoxo"}, "about": "Each species is calculated as one uncharged molecule in vacuum, in its lowest form found, whatever its form in a real solid, liquid or vapour. Molecules are chosen to fill series, and some have never been made.", "series": ["Loss of dmap from M(dmap) as a radical, in the gas", "Loss of X from LiX as a radical, in the gas"], "method": {"program": "The DFT code, in Gaussian basis sets, with all electrons and scalar relativity (X2C).", "structures": "Shapes, conformers and spins were searched with the learned potential OrbMol-v2. The lowest few of each spin were then relaxed in PBE0-D3(BJ), which also gave the harmonic vibrations. That used x2c-TZVPPall on C and H, and the energies' basis on other atoms.", "energies": "Single points on those structures, each with a search for lower electronic states, in x2c-TZVPPall (quadruple zeta from K on) with added diffuse functions, and with no counterpoise correction. Open shells are unrestricted, and so is a singlet where that lowers it. Each species has the spin that is lowest in ωB97M-V, which is the main method. ωB97M(2) is a double hybrid.", "CCSD(T)": "On restricted Hartree–Fock orbitals, in x2c-TZVPPall, plus MP2's change on going to x2c-QZVPPall with added diffuse functions. Hf to Hg instead have cc-pwCVTZ-PP and cc-pwCVQZ-PP, with core potentials. The valence is correlated, with any shells just under it, and the rest is frozen. It isn't extrapolated to a complete basis.", "thermal_terms": "An ideal gas at 1 bar, of rigid rotors with PBE0-D3(BJ)'s unscaled harmonic vibrations. The entropy of modes under about 100 cm⁻¹ is damped by Grimme's formula. Only one conformer counts, so entropies and free energies of floppy molecules are rough. All the methods share these terms, and the spin–orbit shift.", "charges_and_bond_orders": "Intrinsic charges and spin populations come from the DFT code's own form of intrinsic atomic orbitals, and bond orders are Wiberg–Mayer indices in similar orbitals.", "spin_orbit_coupling": "Only degenerate radicals' first-order lowering is counted, from their PBE0 orbitals, or for a free atom from the DFT code's built-in PBE atom."}, "check_against_measurements": "This reaction counts as unchecked, as the check had too few cases like it. On 36 measured main-group bond enthalpies (nearly all to H, halogens or alkyls, and none of them to Ga or In), ωB97M-V is off by a mean of 10 kJ/mol (3.1%), and passes the marks that were set beforehand.", "check_of_the_search": "Of 139 random reactions that were searched again, with 2.5 times the effort and other random starts, 0 of 263 species and 2 of 32 saddles came out over 4 kJ/mol lower. The largest fall in a barrier was 41 kJ/mol (13%). The reaction enthalpies moved by a mean of 0.1 kJ/mol (0.04%). That leaves out 1 whose repeat hadn't ended.", "products_less_reactants": {"enthalpy_at_298_K_kJ_per_mol": {"ωB97M-V": 418.8, "PBE0-D3(BJ)": 384.9, "r²SCAN-D4": 371.7, "ωB97M(2)": 415.4, "CCSD(T)": 431.4}, "agreement": "The 5 values agree on its sign. They span 60 kJ/mol, or 14% of ωB97M-V's.", "its_parts_kJ_per_mol": {"ωB97M-V electronic energy": 425.2, "spin–orbit shift": 0.0, "PBE0-D3(BJ) zero-point energy": -11.2, "heating to 298 K": 4.8}, "PBE0-D3(BJ)_entropy_at_298_K_J_per_mol_K": 136, "ωB97M-V_Gibbs_energy_at_1_bar_kJ_per_mol": {"298 K": 378, "500 K": 351, "700 K": 323}, "D3(BJ)_dispersion's_part_of_PBE0's_value_kJ_per_mol": 6.9}, "the_broken_bond_in_PBE0-D3(BJ)": {"ligand": "dmap", "binds": "by 2 of its 2 possible donor atoms", "distances_Å": {"Li–O": 1.695, "Li–N": 2.028}, "sum_of_those_bonds'_orders": 0.29, "ligand's_intrinsic_charge_e": -0.87, "ligand's_Bader_charge_e": -0.9, "electronic_energy_to_part_the_unrelaxed_fragments_kJ_per_mol": 427, "their_relaxation_afterwards_kJ_per_mol": {"the rest": 0, "the ligand": -37}}, "ceilings_on_the_rate": {"method": "A rough ceiling, as no path was searched: the equilibrium constant, times the rate at which the two products would rejoin if every collision of hard spheres 5 Å across did so, and at most kT/h. A barrier to rejoining, a change of spin or the need to line up makes the real rate lower, perhaps by powers of ten. It's the forward rate alone, in the high-pressure limit, so a small molecule at a reactor's pressure can be far slower, and a surface far faster. The rates aren't checked against measurements, and an error of 10 kJ/mol changes one 8-fold at 300 °C. The methods share their entropies, whose error can be tenfold too, and isn't in the spread.", "200 °C": {"log10_of_the_rate_per_s": {"ωB97M-V": -29.0, "PBE0-D3(BJ)": -25.2, "r²SCAN-D4": -23.8, "ωB97M(2)": -28.6, "CCSD(T)": -30.3}, "spread_across_methods_in_powers_of_ten": 6.6, "in_ωB97M-V": {"set_by": "the products' parting", "ΔH_kJ_per_mol": 420, "log10_of_the_prefactor_of_exp(−ΔH/RT)_per_s": 17.4}}, "300 °C": {"log10_of_the_rate_per_s": {"ωB97M-V": -20.9, "PBE0-D3(BJ)": -17.8, "r²SCAN-D4": -16.6, "ωB97M(2)": -20.6, "CCSD(T)": -22.1}, "spread_across_methods_in_powers_of_ten": 5.4, "in_ωB97M-V": {"set_by": "the products' parting", "ΔH_kJ_per_mol": 420, "log10_of_the_prefactor_of_exp(−ΔH/RT)_per_s": 17.4}}, "400 °C": {"log10_of_the_rate_per_s": {"ωB97M-V": -15.3, "PBE0-D3(BJ)": -12.6, "r²SCAN-D4": -11.6, "ωB97M(2)": -15.0, "CCSD(T)": -16.3}, "spread_across_methods_in_powers_of_ten": 4.6, "in_ωB97M-V": {"set_by": "the products' parting", "ΔH_kJ_per_mol": 420, "log10_of_the_prefactor_of_exp(−ΔH/RT)_per_s": 17.3}}}, "species": [{"species": "Li(dmap)", "name": "(1-dimethylamino-2-propoxo)lithium", "formula": "C5H12LiNO", "spin": "singlet", "starts_relaxed": {"by the learned potential": 24, "by DFT, until clearly higher": 1}, "in_PBE0-D3(BJ)": {"bonds_to_the_centre": [{"ligand": "dmap", "count": 1, "binds": "by 2 of its 2 possible donor atoms", "distances_Å": {"Li–O": 1.695, "Li–N": 2.028}, "sum_of_those_bonds'_orders": 0.29, "ligand's_intrinsic_charge_e": -0.87}], "angles_degrees": {"N–Li–O": [96]}, "centre's_charge_e": {"intrinsic": 0.87, "Bader": 0.9}, "dipole_moment_D": 5.51, "highest_filled_level_eV": -5.41, "orbital_gap_eV": 4.78, "zero_point_energy_kJ_per_mol": 452.7, "entropy_at_298_K_J_per_mol_K": 387, "strongest_harmonic_infrared_bands_[cm⁻¹,km/mol]": [[767, 103], [1178, 84], [2826, 116], [2988, 116], [3085, 57]], "atoms_Å": "Li 0.000 0.000 0.000; O -0.293 0.494 -1.595; C 0.415 -0.276 -2.472; C 1.006 0.532 -3.622; C 1.563 -1.011 -1.755; N 1.128 -1.615 -0.482; C 0.189 -2.703 -0.721; C 2.274 -2.104 0.265; H -0.224 -1.057 -2.942; H 0.198 1.029 -4.161; H 1.670 1.306 -3.227; H 1.565 -0.090 -4.329; H 2.336 -0.274 -1.510; H 2.024 -1.781 -2.397; H -0.688 -2.326 -1.246; H 0.641 -3.501 -1.328; H -0.126 -3.136 0.231; H 2.814 -2.890 -0.282; H 1.949 -2.519 1.222; H 2.969 -1.286 0.458"}}, {"species": "Li", "name": "lithium atom", "formula": "Li", "spin": "doublet", "⟨S²⟩_in_ωB97M-V": 0.75, "in_PBE0-D3(BJ)": {"centre's_intrinsic_spin_population": 1.0, "dipole_moment_D": 0.0, "highest_filled_level_eV": -3.81, "orbital_gap_eV": 3.04, "zero_point_energy_kJ_per_mol": 0.0, "entropy_at_298_K_J_per_mol_K": 139, "atoms_Å": "Li 0.000 0.000 0.000"}}, {"species": "dmap", "name": "1-dimethylamino-2-propoxyl radical", "formula": "C5H12NO", "smiles": "C[C@H]([O])CN(C)C", "spin": "doublet", "⟨S²⟩_in_ωB97M-V": 0.758}], "run_times": ["search over shapes, conformers and spins, with the learned potential OrbMol-v2, 2 runs (19 to 20 atoms): 47 to 58 s each on 4 vCPUs (AMD EPYC).", "PBE0-D3(BJ) relaxations and vibrations, in the DFT code, 2 runs (19 to 20 atoms): 68 to 97 s each on 8 vCPUs (AMD EPYC).", "single points in four functionals, with PBE0's charges and bond orders, in the DFT code, 2 runs (19 to 20 atoms): 81 to 105 s each on 8 vCPUs (AMD EPYC).", "PBE0-D3(BJ) relaxations and vibrations, in the DFT code (1 atoms): 8 s on 4 vCPUs (AMD EPYC).", "single points in four functionals, with PBE0's charges and bond orders, in the DFT code (1 atoms): 13 s on 4 vCPUs (AMD EPYC).", "CCSD(T) in a triple-zeta basis, and MP2 in a quadruple-zeta one, in the DFT code (20 atoms): 254 s on 16 vCPUs (AMD EPYC).", "CCSD(T) in a triple-zeta basis, and MP2 in a quadruple-zeta one, in the DFT code (1 atoms): 5 s on 4 vCPUs (AMD EPYC).", "CCSD(T) in a triple-zeta basis, and MP2 in a quadruple-zeta one, in the DFT code, in which at least one calculation stopped for want of memory (19 atoms): 91 s on 16 vCPUs (AMD EPYC).", "CCSD(T) in a triple-zeta basis, and MP2 in a quadruple-zeta one, in the DFT code (19 atoms): 592 s on 32 vCPUs (AMD EPYC).", "PBE0-D3(BJ) single points of the two unrelaxed fragments, in the DFT code (19 atoms): 21 s on 4 vCPUs (AMD EPYC)."]}